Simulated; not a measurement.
{"formula": "Nb3SI3Br3Cl", "space_group": "P3m1", "property": "Bader charges", "method": {"name": "r²SCAN+rVV10, with Bader's analysis of the density", "program": "our DFT code", "known_error": "In our tests on over 100 crystals, our DFT code's and VASP's mean charges of an element differed by 0.01 e in the median, and by about 0.3 e at most, in perchlorates, where our DFT code's match a calculation with all the electrons."}, "notes": ["A Bader charge is not an oxidation state: in a salt it's usually smaller, and in an alloy it also counts how the atoms share the space.", "Our own script averages the atoms' charges, and gives any maximum of the density on a bond between two like atoms of a non-metal or metalloid to those atoms.", "The values leave out spin–orbit coupling."], "caution": "The crystal's structure or ground state is in some doubt; see the notes after the results.", "structure": {"cell": {"a": 7.301, "c": 6.553}, "sites": [["Nb", "3d", 0.1325, 0.8675, 0], ["S", "1a", 0, 0, 0.2601], ["I", "3d", 0.5026, 0.4974, 0.2486], ["Br", "3d", 0.8321, 0.1679, 0.7434], ["Cl", "1b", "1/3", "2/3", 0.8202]], "relaxed_in": "r²SCAN+rVV10", "starting_structure": "a calculated one from the Open Quantum Materials Database"}, "values": {"mean_charges_e": {"Nb": 1.48, "S": -0.89, "I": -0.44, "Br": -0.51, "Cl": -0.7}, "mean_basin_volumes_Å3": {"Nb": 14.4, "S": 25.1, "I": 37.5, "Br": 31.3, "Cl": 27.9}}, "ground_state": {"method": "r²SCAN+rVV10", "program": "our DFT code", "energy_above_hull_meV_per_atom": 32, "magnetic_order": "none"}, "notes_on_the_results": {"notes": ["The remaining notes are on the crystal's structure and ground state.", "At its size, the gap in r²SCAN+rVV10 is typically 20 to 40% too narrow, by our tests, and can be under half the real one."]}, "run_times": {"this_property": ["Our DFT code, r²SCAN+rVV10 single point with Bader charges (11 atoms, 150 k-points): 41 s on 4 vCPUs (Intel Xeon)."]}}